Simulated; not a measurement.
{"formula": "Rb3Ca2PaO6", "space_group": "C2/m", "property": "relaxed structure and formation energy", "method": {"name": "r²SCAN", "program": "dft", "known_error": "On compounds of Pa to Cm in our tests, with or without rVV10, it missed over 50 measured formation enthalpies by 0.07 to 0.08 eV per atom and 147 volumes by 2.2% on average. Its competing phases and elements may have used any of our builds. Put on one zero, their energies agreed within 0.13 meV per atom in nine of ten, but about one magnetic run in fifty ended in another state."}, "notes": ["A learned potential took the relaxation's first steps, and DFT finished it. No distortion of lower symmetry was looked for, except any that an order of spins or orbitals brings, so the crystal may be unstable against one.", "The values with spin–orbit coupling rest on a further run, with no atom moved. All the others leave it out. With Pa to Cm we haven't tested the coupling's effect on the formation energy against measurement, and it can differ much between functionals and between programs.", "The hull is built from a list of measured and predicted phases of these elements, in the same method. Most of those were relaxed by a learned potential and then loosely by DFT, which in a few left the potential's cell as it was.", "In our tests the cohesive energies of Th to Cm missed by up to 1 eV per atom.", "A label such as Rb1 counts that element's sites, in the structure's order.", "The formation energy is relative to bcc Rb, fcc Ca, tetragonal Pa and O₂ molecules.", "Our list of phases has no other structure of this formula, so none was compared.", "Few compounds of Pa have been made, so a missing competing phase is likelier than usual.", "Protactinium has no stable isotope, so this crystal is radioactive.", "Where empty 5f levels set the gap, that in r²SCAN can be far narrower than a hybrid functional's, and we haven't tested it against measurement.", "With spin–orbit coupling a gap in r²SCAN is usually too narrow, so it needn't be nearer the real one than the gap without."], "structure": {"cell": {"a": 6.106, "b": 10.573, "c": 6.795, "beta": 107.31}, "sites": [["Rb", "2a", 0, 0, 0], ["Rb", "4g", 0, 0.3267, 0], ["Ca", "4h", 0, 0.1664, 0.5], ["Pa", "2d", 0, 0.5, 0.5], ["O", "4i", 0.2529, 0, 0.6807], ["O", "8j", 0.2134, 0.3462, 0.6782]], "relaxed_in": "r²SCAN", "before_relaxation": {"source": "a calculated one from the Alexandria database", "space_group": "C2/m", "cell": {"a": 6.169, "b": 10.684, "c": 6.852, "beta": 107.36}, "sites": [["Rb", "2a", 0, 0, 0], ["Rb", "4g", 0, 0.3275, 0], ["Ca", "4h", 0, 0.1665, 0.5], ["Pa", "2d", 0, 0.5, 0.5], ["O", "4i", 0.2543, 0, 0.68], ["O", "8j", 0.2125, 0.3469, 0.6779]]}}, "values": {"formation_energy_eV_per_atom": -2.839, "energy_above_hull_meV_per_atom": 0, "cohesive_energy_eV_per_atom": 5.32, "band_gap_eV": 3.82, "gap_is_direct": false, "least_direct_gap_eV": 3.9, "density_g_per_cm3": 5.26, "volume_Å3_per_atom": 17.45, "magnetic_order": "none", "formation_energy_with_spin_orbit_eV_per_atom": -2.848, "band_gap_with_spin_orbit_eV": 3.55, "least_direct_gap_with_spin_orbit_eV": 3.63, "dimensions_of_bonding": 3, "is_polar": false, "nearest_neighbours_Å": {"Pa–O": 2.21, "Ca–O": 2.41, "Rb–O": 2.87}, "neighbours": {"Rb1": "6 O (4 at 2.87 and 2 at 3.01 Å)", "Rb2": "6 O (2 at 2.87, 2 at 2.90 and 2 at 2.98 Å)", "Ca": "6 O (2 at 2.41 and 4 at 2.42 Å) [CaO₆ octahedron, angles 76 to 99°]", "Pa": "6 O at 2.21 Å [PaO₆ octahedron, angles 85 to 95°]", "O1": "1 Pa at 2.21 Å, 2 Ca at 2.42 Å and 3 Rb (2 at 2.90 and 1 at 3.01 Å)", "O2": "1 Pa at 2.21 Å, 2 Ca at 2.41 and 2.42 Å and 3 Rb (2 at 2.87 and 1 at 2.98 Å)"}, "shortest_distances_of_other_pairs_Å": {"Rb–Rb": 3.45, "Ca–Ca": 3.52, "Ca–Pa": 3.52, "Rb–Ca": 3.8, "Rb–Pa": 3.83}, "lowest_mixture_of_other_formulas": [{"formula": "Rb3PaO4", "space_group": "P2/c", "share_of_atoms": 0.667, "formation_energy_eV_per_atom": -2.624, "structure_is_by_analogy": true}, {"formula": "CaO", "space_group": "Fm-3m", "share_of_atoms": 0.333, "formation_energy_eV_per_atom": -3.219, "structure_is_from": "the Materials Project"}], "energy_above_that_mixture_meV_per_atom": -16}, "notes_on_the_results": {"notes": ["Through its 6 O, Ca shares edges with 3 Ca and 3 Pa. Through its 6 O, Pa shares edges with 6 Ca. That count leaves out Rb.", "The relaxed crystal is itself among the listed phases, one from Alexandria.", "No moments survive from a start with parallel spins.", "The band gap is indirect, from the zone-boundary point k = (0, 1, 0) to the zone-boundary point k = (0, 1, 0.5). The least direct gap lies at a point near k = (0.17, 1, −0.2). Here k is in the reciprocal axes of the conventional cell."]}, "run_times": {"relaxation_and_ground_state": ["The learned potential PET-MAD, first guess at the structure, which DFT may not use (12 atoms): 12 s on 4 vCPUs (AMD EPYC).", "r²SCAN single point, 3 runs (12 atoms): from 11 s (30 k-points) to 30 s (180 k-points) on 4 vCPUs (Intel Xeon), summing to 62 s.", "r²SCAN relaxation (12 atoms, 48 k-points, 4 steps): 23 s on 4 vCPUs (Intel Xeon).", "r²SCAN single point with band energies (12 atoms, 45 k-points, bands at 98 k-points): 10 s on 16 vCPUs (Intel Xeon).", "r²SCAN single point with band energies (12 atoms, 45 k-points, bands at 51 k-points): 25 s on 4 vCPUs (Intel Xeon).", "r²SCAN+SOC single point with band energies, 2 runs (12 atoms, 30 k-points): 6 s (bands at 13 k-points) and 10 s (with a search for the band edges over many further k-points) on 16 vCPUs (AMD EPYC).", "Together these used 15 vCPU-minutes."]}}